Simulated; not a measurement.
{"formula": "As2P", "space_group": "C2/m", "property": "lattice thermal conductivity", "of": {"temperature_K": 600}, "method": {"name": "the phonons' Boltzmann equation with three-phonon, four-phonon and isotope scattering, and wave-like tunnelling between branches, on forces from r²SCAN+rVV10", "program": "The DFT code, phono3py 4.13 and FourPhonon 1.3, with our own scripts for the force constants", "known_error": "In our test of r²SCAN+rVV10 near 300 K on 14 crystals of layers or chains, and none of molecules, it was typically a factor of 1.4 from the measured value, and mostly too high."}, "notes": ["As and P are ordered here on sites with like surroundings, over which a real sample may mix them at random. The conductivity is the ordered model's. Scattering by disorder is left out, so the disordered alloy's may be several times lower, above all where it mixes unlike masses.", "The conductivity is a mean over directions, for the perfect lattice as it is at 0 K, whether or not that survives to this temperature.", "The force constants were fitted to the forces in 244 randomly displaced supercells, with Born charges found by perturbation theory with r²SCAN.", "Across weak bonds the value is the least sure: in three layered crystals, other random supercells moved it by 11 to 24%, and the ratio of the best direction to the worst by up to 37%.", "The strongest bonds set the cubic forces' share, which says little of a loosely held atom.", "The carriers' medians are weighted by the heat that each mode carries, and that of the free path needn't be the product of the other two. These medians follow whichever modes still carry the heat, so more scattering can raise them.", "The carriers' speed along a direction is only its part that way, and the figures that name no direction are of the mean.", "Branches are counted from the lowest at each wavevector.", "The phonons' mesh has 1,890 wavevectors, and a listed mode's share of the heat is that of all its equivalent wavevectors together. The modes nearest Γ also stand for the longer waves that the mesh misses, so their shares, and those of the lowest frequencies, depend on the mesh. The four-phonon rates are sampled at random, so the lifetime and share of a mode that is scattered mostly that way can be far off.", "Tunnelling between branches is in the conductivity, and is left out of the shares of the heat and of the medians.", "The grains' walls are taken to scatter every phonon. The values by axis within one grain include tunnelling.", "An element's sites are numbered in the order in which the structure lists them.", "Wavevectors q are in the reciprocal axes of the conventional cell.", "The remaining notes are on the crystal's structure and ground state.", "The gap in r²SCAN+rVV10 is typically 20 to 30% too narrow, by our tests."], "caution": "Some of these results are doubtful; see the notes after them.", "values": {"conductivity_W_per_m_K": 5.6, "conductivity_by_axis_W_per_m_K": {"a": 1.4, "b": 12, "c": 1.7}, "principal_conductivities_W_per_m_K": [0.88, 3.4, 12], "isotopically_pure_conductivity_W_per_m_K": 5.6, "conductivity_in_100_nm_grains_W_per_m_K": 4.0, "conductivity_by_axis_within_one_100_nm_grain_W_per_m_K": {"a": 0.99, "b": 8.9, "c": 1.2}, "frequency_below_which_heat_is_carried_in_100_nm_grains_cm-1": {"50%": 63, "90%": 133}, "percent_of_heat_by_the_lowest_three_branches_in_100_nm_grains": 58, "lattice_thermal_diffusivity_mm2_per_s": 3.6, "isochoric_heat_capacity_MJ_per_m3_K": 1.57, "heat_carriers": {"median_free_path_nm": 30, "median_speed_km_per_s": 2.3, "median_lifetime_ps": 11, "percent_of_heat_capacity_that_carries_half_the_heat": 2.7}, "heat_carriers_along_the_best_direction": {"median_speed_km_per_s": 2.3, "median_lifetime_ps": 9.5, "percent_of_heat_capacity_that_carries_half_the_heat": 2.1}, "heat_carriers_along_the_worst_direction": {"median_speed_km_per_s": 1.1, "median_lifetime_ps": 16, "percent_of_heat_capacity_that_carries_half_the_heat": 0.47}, "frequency_below_which_heat_is_carried_cm-1": {"50%": 53, "90%": 124}, "percent_of_heat_by_frequency_cm-1": {"0 to 20": 11, "20 to 40": 26, "40 to 60": 21, "60 to 80": 14, "80 to 100": 12, "100 to 120": 4, "120 to 140": 6, "140 to 160": 2, "over 160": 3}, "percent_of_heat_by_branch": {"1": 18, "2": 24, "3": 24, "4": 14, "5": 6, "6": 4, "7 to 18": 11}, "modes_that_carry_the_most_heat": [{"branch": 3, "at": "q = (1/5, 1/21, −1/9)", "equivalent_wavevectors": 4, "frequency_cm-1": 27, "speed_km_per_s": 5.3, "lifetime_ps": 50, "percent_of_heat": 2.6}, {"branch": 3, "at": "q = (0, 1/21, 0)", "equivalent_wavevectors": 2, "frequency_cm-1": 26, "speed_km_per_s": 5.6, "lifetime_ps": 58, "percent_of_heat": 1.7}, {"branch": 3, "at": "q = (1/5, 1/21, 0)", "equivalent_wavevectors": 4, "frequency_cm-1": 33, "speed_km_per_s": 5.2, "lifetime_ps": 26, "percent_of_heat": 1.3}, {"branch": 3, "at": "q = (0, 1/21, 1/9)", "equivalent_wavevectors": 4, "frequency_cm-1": 35, "speed_km_per_s": 5.1, "lifetime_ps": 22, "percent_of_heat": 1.0}, {"branch": 2, "at": "q = (0, 1/21, 1/9)", "equivalent_wavevectors": 4, "frequency_cm-1": 14, "speed_km_per_s": 2.3, "lifetime_ps": 110, "percent_of_heat": 1.0}, {"branch": 2, "at": "q = (0, 1/21, 0)", "equivalent_wavevectors": 2, "frequency_cm-1": 15, "speed_km_per_s": 3.2, "lifetime_ps": 98, "percent_of_heat": 0.9}, {"branch": 3, "at": "q = (1/5, 0, 0)", "equivalent_wavevectors": 2, "frequency_cm-1": 15, "speed_km_per_s": 3.0, "lifetime_ps": 84, "percent_of_heat": 0.8}, {"branch": 3, "at": "q = (0, 0, 1/9)", "equivalent_wavevectors": 2, "frequency_cm-1": 17, "speed_km_per_s": 3.1, "lifetime_ps": 71, "percent_of_heat": 0.8}], "heat_capacity_weighted_anharmonic_linewidth_percent_of_frequency": 1.5, "cubic_forces_at_classical_thermal_displacements_percent_of_harmonic": 20, "four_phonon_percent_of_heat_carrying_phonons_scattering": 17, "tunnelling_percent_of_conductivity": 1}, "structure": {"cell": {"a": 13.554, "b": 3.495, "c": 7.327, "beta": 117.38}, "sites": [["As", "4i", 0.0669, 0, 0.4279], ["As", "4i", 0.3224, 0, 0.0627], ["P", "4i", 0.3149, 0, 0.3777]], "relaxed_in": "r²SCAN+rVV10", "starting_structure": "a calculated one from the Alexandria database"}, "ground_state": {"method": "r²SCAN+rVV10", "program": "dft", "energy_above_hull_meV_per_atom": 68, "magnetic_order": "none"}, "notes_on_the_results": {"notes": ["The direction of the lowest principal value lies 26° from a.", "The conductivity would be 28% higher without four-phonon scattering, and 10% lower in the relaxation-time approximation.", "Our own correction for the longest sound waves, which phono3py's mesh samples poorly, gives 6% of the conductivity.", "By the fitted force constants, the lowest optical mode at Γ is 51 cm⁻¹, moving the atoms mostly along a, with 94% of its kinetic energy on As (50% on As2 and 44% on As1); and the lowest mode of the waves that double the cell, at q = (1, 0, 1/2), is 15 cm⁻¹, with 87% of its kinetic energy on As (48% on As2 and 39% on As1) and 13% on P. Under 40 cm⁻¹ the fit can be off by tens of cm⁻¹, and can hide a weak instability. A mode can be low because its atoms are heavy, so these shares needn't show which atom is held most loosely.", "In its harmonic spectrum, by frozen waves, a mode at Γ or on the zone's boundary is too soft, beside the calculation's noise, to be sure of its frequency or that it's real.", "The remaining notes are on the crystal's structure and ground state.", "Another structure of this formula, one from Alexandria in space group Cm, lies 26 meV per atom below the crystal."]}, "run_times": {"this_property": ["Drawing of randomly displaced supercells: 3 s on 4 vCPUs (Intel Xeon).", "r²SCAN+rVV10 single point, 122 runs: from 6 s (24 atoms, 15 k-points) to 28 s (30 atoms, 32 k-points) on 16 vCPUs (AMD EPYC), summing to 21 min.", "r²SCAN+rVV10 single point, 126 runs: from 9 s (18 atoms, 12 k-points) to 26 s (24 atoms, 12 k-points) on 4 vCPUs (AMD EPYC), summing to 33 min.", "r²SCAN DFPT permittivity and Born charges with their ground state (6 atoms, 144 k-points, 972-point k-mesh for the density and further k-points of its own for the field's response): 62 s on 16 vCPUs (AMD EPYC).", "phono3py and FourPhonon, phonon Boltzmann transport with three-phonon scattering and randomly sampled four-phonon processes, after a fit of force constants to given forces (6 atoms, 1,890 three-phonon q-points): 6.2 min on 16 vCPUs (AMD EPYC).", "Together these used 9.8 vCPU-hours."]}}